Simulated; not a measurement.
{"formula": "Pd2NiSn", "space_group": "P4/mmm", "property": "band gap", "method": {"name": "HSE06, without phonons or spin–orbit coupling", "program": "dft", "known_error": "In our tests HSE06 closed several narrow gaps, of up to 0.3 eV, and an optical one of 0.75 eV. A zero can also be false where the real crystal has a lower symmetry."}, "caution": "The crystal's structure or ground state is in some doubt; see the notes after the results.", "structure": {"cell": {"a": 3.915, "c": 3.9}, "sites": [["Pd", "2e", 0, 0.5, 0.5], ["Ni", "1a", 0, 0, 0], ["Sn", "1c", 0.5, 0.5, 0]], "relaxed_in": "r²SCAN", "starting_structure": "a calculated one from the Open Quantum Materials Database"}, "values": {"band_gap_eV": 0.0, "band_gap_with_spin_orbit_eV": null}, "ground_state": {"method": "r²SCAN", "program": "dft", "energy_above_hull_meV_per_atom": 66, "band_gap_eV": 0.0, "band_gap_with_spin_orbit_eV": 0.0, "magnetic_order": "none"}, "notes_on_the_results": {"notes": ["HSE06 with spin–orbit coupling wasn't run, since so plain a metal would have no gap with it either.", "The remaining notes are on the crystal's structure and ground state.", "The crystal's relaxation began in space group Fmmm with 8 atoms in the primitive cell, and ended within 0.03 Å of the higher symmetry of space group P4/mmm.", "Learned potentials relaxed some other structures of this formula and put them higher, and DFT didn't calculate them, so one may still be lower."]}, "run_times": {"this_property": ["HSE06 single point with band energies (4 atoms, 250 k-points, bands at 9 k-points): 12 s on 16 vCPUs (AMD EPYC)."]}}